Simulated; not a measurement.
{"formula": "Mg3Al2Si3O12", "space_group": "Ia-3d", "property": "point defect", "of": {"defect": "Ti on Al's site"}, "method": {"name": "r²SCAN supercell at one k-point, searched from several starting structures in PBEsol, relaxed in VASP, given its energies by single points in our DFT code, corrected for its size, and set against HSE06's band edges", "program": "VASP 6.6.1 for the supercells' structures, with our DFT code for their energies, our DFT code for the band edges and the permittivity, and pydefect 0.10.1 for the correction", "known_error": "Twenty-nine levels of Ti to Cu, nearly all in tetrahedral semiconductors, were 0.2 eV from measured ones on average, but both in gaps of over 3.5 eV were 0.8 too high; formation energies were 0.5 eV off for Schottky and Frenkel pairs, nearly all in halides, and a like calculation of neutral oxygen vacancies was 0.8 eV off. All those tests but the oxygen vacancies' had VASP's energies for the supercells, and not our DFT code's. The cells weren't relaxed again in our DFT code, which would usually change the energies only slightly. A capture's relaxation and emission peak are more sensitive to that."}, "notes": ["Where Ti has a partly filled d or f shell, its levels are less sure, since r²SCAN misplaces such a shell.", "Each charge's spin was chosen at a k-point that splits degenerate levels, and in PBEsol unless another came close there, so a higher one may be the true one. Only the nearest neighbours are listed, so longer bonds may be left out. HSE06 often makes so wide a gap too narrow, by a few tenths of an eV or, in the widest, by over 2 eV, so levels may lie further from one edge or both than is given, and one just inside the true gap may be missed. The edges' error also passes into the formation energies of charged states, and of those with a shallow or localised carrier.", "The remaining notes are on the crystal's structure and ground state.", "The gap in r²SCAN is typically 20 to 30% too narrow, by our tests."], "caution": "Some of these results are doubtful; see the notes after them.", "structure": {"cell": {"a": 11.449}, "sites": [["Mg", "24c", 0.125, 0, 0.25], ["Al", "16a", 0, 0, 0], ["Si", "24d", 0.375, 0, 0.25], ["O", "96h", 0.033, 0.5506, 0.3467]], "relaxed_in": "r²SCAN", "starting_structure": "a measured one from the Crystallography Open Database"}, "values": {"host_band_gap_eV": 7.05, "stable_charges": [1, 0, -1], "transition_levels": [{"charges": "+1/0", "above_valence_band_eV": 4.47, "below_conduction_band_eV": 2.59}, {"charges": "0/-1", "above_valence_band_eV": 6.4, "below_conduction_band_eV": 0.66}], "formation_energy_with_fermi_level_at_valence_band_top_eV": {"+1": -3.51, "0": 0.95, "-1": 7.35}, "formation_energy_with_fermi_level_in_mid_gap_eV": 0.02, "growth_for_these_energies": {"favours_the_defect": "most", "chemical_potentials_from_elements_at_0_K_eV": {"Ti": -1.3, "Al": -1.66}, "in_equilibrium_with": ["the phases into which the crystal would decompose, in its place", "solid MgAl₂O₄ from the Materials Project", "solid Al₂SiO₅ from the Materials Project", "solid MgSiO₃ from the Materials Project", "solid Ti₂O₃ from the Materials Project"]}, "unpaired_electrons": {"+1": 0, "0": 1, "-1": 2}, "capture_of_a_carrier": {"charge_before": 0, "captures": "hole", "zero_phonon_line_eV": 4.47, "relaxation_energy_eV": 1.25, "mean_phonon_energy_meV": 93, "huang_rhys_factor": 13.5, "classical_barrier_to_nonradiative_capture_eV": 2.08, "emission_peak_if_radiative_eV": 3.22, "emission_width_at_300_K_eV": 0.82}}, "ground_state": {"method": "r²SCAN", "program": "our DFT code", "energy_above_hull_meV_per_atom": 17, "magnetic_order": "none"}, "notes_on_the_results": {"notes": ["Charges from +1 to −1 were calculated, in a supercell of 80 atoms whose images lie 9.9 Å apart. There, at one mean-value k-point, away from Γ, VASP relaxed 13 defect structures with PBEsol, and then, with r²SCAN, the best at each charge that the defect held. A relaxation stops, often at its first step in the second functional, once it is predicted to gain under 4 meV more in the first or 8 meV in the second, and that gain is counted. One that runs out of steps may have up to 50 meV left. The size correction (after Kumagai and Oba) uses a static permittivity of 13.1.", "Aligned by the mean electrostatic potential, HSE06's valence-band top lies 0.89 eV below r²SCAN's, and its conduction-band bottom 0.14 eV above r²SCAN's, whose gap is 6.03 eV with the supercell's settings. Unless it is said below, a deep level stays put while those edges move, so its depth changes by that edge's shift.", "The formation energies and levels are from single points in our DFT code with r²SCAN, at the same k-point, on the structures that VASP relaxed: the perfect cell's and the defect's at charges of +1, 0 and −1. The elements' energies are our DFT code's too, as the chemical potentials are. The structures, the spins, the orbitals that decide which states count and the relaxation that follows a capture are VASP's. So are r²SCAN's own gap and band edges above, and the energy by which the perfect crystal traps a carrier, which therefore compares only roughly with the energies here.", "At a charge of +1, it has 6 O at 1.93 Å, where Al had 6 O at 1.89 Å. At a charge of 0, with one unpaired electron and 98% of the atoms' spin on one Ti, it has 6 O at 2.01 Å, where Al had 6 O at 1.89 Å. At a charge of −1, with two unpaired electrons and 96% of the atoms' spin on one Ti, it has 6 O at 2.08 to 2.12 Å, where Al had 6 O at 1.89 Å.", "These energies put the crystal 17 meV per atom above its competing phases of other formulas, which is within the functional's error, so it is taken as level with them, which narrows the chemical potentials' range or fixes them.", "At a charge of 0 the defect can capture a hole from the valence-band top, which frees 4.47 eV. The atoms then move, by 1.3 amu^½ Å in mass-weighted distance, and give 1.25 eV to phonons, so the emission peaks at 3.22 eV. Of that relaxation, 0.57 eV is the correction for the cell's size, mostly for the ions' polarisation beyond it. The motion and its forces are only those within the cell. By the forces that set off that motion, the phonons' mean energy is 93 meV, and so the Huang–Rhys factor is 13. That makes the band 0.80 eV wide at half its height in the cold, and 0.82 eV at 300 K. The two states' parabolas cross 2.1 eV up, which is the classical barrier to capture without light. Any error in HSE06's gap passes into these energies. Stiff modes rule the phonons' mean energy, so the Huang–Rhys factor is a lower bound. This isn't the light of a transition within Ti's own d or f shells, which wasn't calculated. The hole is taken from its band's edge, though by this method it first traps itself in this crystal, by 1.09 eV, which would lower the zero-phonon line by as much. In our tests in GaN, this method's emission peaks were 0.15 to 0.9 eV too low.", "O₂ is taken as no richer than at 1000 K and 1 bar, and all else is at 0 K. With the Fermi level less than 3.51 eV above the valence-band top its energy is below zero, so it would form until it had pushed the Fermi level back."]}, "run_times": {"this_property": ["Our DFT code, r²SCAN single point (80 atoms, 3×3×3 k-mesh): 8 s on 16 vCPUs (AMD EPYC).", "Our DFT code, HSE06 single point (80 atoms, 2×2×2 k-mesh): 2.9 min on 16 vCPUs (AMD EPYC).", "Our DFT code, r²SCAN single point with band energies (80 atoms, 3×3×3 k-mesh, bands at 4 k-points): 12 s on 16 vCPUs (AMD EPYC).", "Our DFT code, r²SCAN DFPT Γ-point phonons, permittivity and Born charges with their ground state (80 atoms, 3×3×3 k-mesh, further k-points of its own for the field's response): 2.5 min on 16 vCPUs (AMD EPYC).", "pydefect, finite-size charge corrections, 14 runs: 2 to 3 s each on 4 vCPUs (AMD EPYC), summing to 33 s.", "Our DFT code, r²SCAN single point, 4 runs (80 atoms, 1 k-point): from 11 s (charged cell) to 77 s on 4 vCPUs (Intel Xeon), summing to 3.3 min.", "Its runs, timed or not, include those on the perfect crystal, and any on an element, but not those behind its hull of competing phases."]}}